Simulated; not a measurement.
{"material": "amorphous Ti₆₃Nb₃₀Ta₇ oxide", "nominal_atomic_percent": {"Nb": 9.42, "O": 68.6, "Ta": 2.2, "Ti": 19.78}, "how_its_cells_were_made": "The learned potential PET-MAD-S 1.6 cooled 6 melts of about 102 atoms (starting temperature 3200 to 3700 K) at 70 to 81 K/ps, with its pressure corrected to DFT's, to 45% of their starting temperature, and then to 300 K in a few ps. VASP, in r²SCAN+rVV10 without spin, then relaxed each glass's atoms and volume at 0 K. Springs kept the hot anions from pairing. So fast a quench leaves more disorder than a real glass has, and the composition may really crystallise or unmix.", "cell": "Number 3 of 6. One cell's values scatter about the glass's.", "atoms_in_the_cell": {"Nb": 10, "O": 70, "Ta": 2, "Ti": 20}, "structure": {"method": "A learned potential's quench, last relaxed in r²SCAN+rVV10 by our DFT code.", "cubic_cell_side_angstrom": 10.665, "positions_angstrom": {"Nb": [[1.35, 8.06, 3.36], [1.42, 4.86, 1.71], [9.19, 3.68, 0.19], [0.89, 6.09, 8.84], [5.68, 4.63, 6.99], [6.97, 8.15, 3.97], [9.44, 6.89, 0.89], [6.22, 0.09, 5.81], [2.74, 1.88, 3.5], [3.43, 6.46, 5.8]], "O": [[4.15, 1.13, 8.31], [8.34, 8.45, 0.2], [1.43, 3.63, 3.29], [5.4, 7.64, 3.02], [5.39, 6.6, 0.69], [9.9, 8.34, 7.19], [7.94, 9.3, 3.0], [10.03, 1.53, 3.7], [10.2, 5.61, 7.14], [7.96, 0.87, 5.11], [0.6, 10.32, 0.39], [5.75, 3.58, 5.35], [0.47, 3.41, 0.66], [9.12, 1.84, 7.29], [5.58, 9.71, 4.22], [8.09, 3.13, 9.16], [1.6, 7.23, 7.37], [4.12, 9.32, 9.56], [6.17, 4.97, 2.83], [2.95, 8.35, 2.39], [6.85, 0.76, 7.76], [1.46, 1.51, 8.31], [7.29, 0.25, 10.21], [7.92, 7.13, 7.46], [7.98, 6.83, 2.3], [3.61, 0.27, 3.17], [2.35, 8.08, 5.06], [10.6, 7.9, 4.98], [5.47, 3.32, 8.22], [9.86, 7.15, 9.51], [1.57, 1.49, 2.07], [1.79, 5.36, 5.61], [1.23, 9.4, 8.53], [4.71, 1.1, 5.75], [9.6, 4.99, 1.92], [3.82, 4.89, 6.83], [8.91, 0.43, 1.69], [2.58, 9.99, 6.66], [3.83, 5.99, 4.04], [5.76, 9.71, 1.36], [5.9, 6.03, 8.49], [6.41, 1.53, 3.14], [0.78, 9.87, 3.29], [4.05, 7.61, 7.4], [8.09, 5.35, 10.59], [5.4, 3.97, 0.06], [0.53, 5.92, 0.31], [10.07, 1.81, 9.86], [5.14, 1.16, 10.51], [8.2, 2.72, 1.31], [9.33, 10.22, 8.8], [5.27, 9.68, 7.15], [2.2, 1.89, 5.31], [6.76, 8.8, 8.84], [0.06, 10.54, 6.0], [2.31, 7.08, 9.73], [4.11, 3.05, 3.1], [10.49, 7.91, 1.93], [1.17, 6.15, 3.06], [10.27, 4.29, 9.11], [7.15, 8.86, 5.83], [7.74, 4.52, 6.77], [1.92, 4.55, 8.7], [5.56, 6.54, 5.91], [7.87, 6.64, 4.78], [10.41, 3.21, 5.95], [7.96, 3.47, 3.71], [9.78, 5.4, 4.56], [3.17, 5.17, 1.44], [2.78, 2.73, 10.35]], "Ta": [[9.24, 3.81, 7.49], [5.53, 10.49, 9.1]], "Ti": [[3.0, 0.99, 6.84], [0.9, 8.89, 6.39], [8.3, 1.23, 8.92], [1.24, 2.95, 9.5], [9.78, 1.28, 5.55], [0.18, 0.36, 2.06], [4.52, 9.43, 2.65], [4.52, 2.62, 9.77], [6.2, 5.49, 10.24], [6.03, 7.85, 7.26], [7.59, 9.86, 1.11], [5.9, 3.26, 3.64], [8.21, 1.71, 3.04], [0.37, 0.11, 9.34], [0.64, 4.41, 4.78], [4.72, 5.98, 2.33], [9.33, 6.88, 6.05], [8.33, 5.31, 3.35], [2.84, 8.37, 8.64], [8.67, 8.35, 8.68]]}}, "density": {"method": "The volume that VASP's r²SCAN+rVV10 gave after the learned potential's quench.", "known_error": "It was 4% from the measured density (root mean square) in 45 oxide glasses and dense films.", "g_per_cm3": 4.61}, "thermal_conductivity": {"method": "Calculated by the harmonic theory of Allen and Feldman, in r²SCAN+rVV10 without spin, by our plane-wave PAW DFT code. That relaxed the cell's atoms again at its volume, to 0.003 eV/Å, and found its force constants by perturbation theory, at 500 eV and Γ. They were interpolated to 4×4×4 wavevectors, with the long-ranged forces of the Born charges. A mode's diffusivity sums its couplings to the others by the heat flux, and we gave that sum's delta function a Gaussian's standard deviation of 1.2 meV, which is four spacings of the lower half of the modes. The modes have Bose–Einstein statistics, and the structure is frozen at every temperature. Anharmonicity, the long free paths of sound waves, any electrons' heat and a film's interfaces are left out.", "known_error": "It usually reads low, and it failed its check on films. For about 55 bulk oxide glasses at room temperature, it gave a median 0.8 of the measured value, and 0.65 to 1.1 for eight in ten. About a quarter of those were measured as diffusivities, which we multiplied by our own heat capacities. For 19 oxide and nitride films the median was 0.8 too, but that range was 0.5 to 1.6, and it predicted the changes between one laboratory's films no better than assuming none. In–Zn and In–Ga–Zn oxides read 0.45 to 0.75, and no oxide of Hf or Zr could be checked. Other temperatures are nearly unchecked, and the cold values can be much lower still, as Si₃N₄'s was at 100 K.", "at_300_k_w_per_m_k": 1.03, "along_x_y_and_z_at_300_k_w_per_m_k": [1.07, 1.06, 0.967], "by_temperature_w_per_m_k": {"100 K": 0.47, "150 K": 0.685, "200 K": 0.84, "250 K": 0.952, "300 K": 1.03, "400 K": 1.13, "500 K": 1.19, "600 K": 1.23}}, "dielectric_response": {"method": "Perturbation theory in r²SCAN+rVV10 by our DFT code, on a shifted 2×2×2 mesh, with the ions' part from the harmonic modes at Γ. One soft mode can dominate that part in a cell.", "known_error": "These weren't themselves checked against measurements. In 356 oxide cells both constants were a median 2% above those of a method in VASP, whose static constant erred by about 25% against measured oxides. That one was 1.6 to 1.8 times too high for five of nine films with much La or Zr, and only 0.4 to 0.6 of the four highest measured constants, those of Nb₂O₅, SrTa₂O₆, LaLuO₃ and a bismuth borate.", "electronic_dielectric_constant": 5.42, "static_dielectric_constant": 27.5, "mean_born_charges_e": {"Nb": 6.36, "O": -2.6, "Ta": 6.11, "Ti": 5.31}}, "run_times": ["r²SCAN+rVV10 relaxation, perturbation theory with a field and Allen–Feldman sums in our DFT code (102 atoms): 580 s on 16 vCPUs (AMD EPYC)."]}